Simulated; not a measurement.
{"formula": "SiP2O7", "space_group": "P6_3/m", "property": "point defect", "of": {"defect": "B on Si's site"}, "method": {"name": "r²SCAN supercell at one k-point, searched from several starting structures in PBEsol, corrected for its size, and set against HSE06's band edges", "program": "VASP 6.6.1, with our DFT code for the band edges and the permittivity, and pydefect 0.10.1 for the correction", "known_error": "Twenty-four acceptors' levels were 0.26 eV from measured ones on average, and mostly too deep; formation energies were 0.5 eV off for Schottky and Frenkel pairs, nearly all in halides, and a like calculation of neutral oxygen vacancies was 0.8 eV off."}, "notes": ["Charges from +1 to −1 were calculated, in a supercell of 80 atoms whose images lie 9.4 Å apart. There, at one mean-value k-point, away from Γ, VASP relaxed twelve defect structures with PBEsol, and then, with r²SCAN, the best at each charge that the defect held. A relaxation stops, often at its first step in the second functional, once it is predicted to gain under 4 meV more in the first or 8 meV in the second, and that gain is counted. One that runs out of steps may have up to 50 meV left. The size correction (after Kumagai and Oba) uses a static permittivity of 5.6 to 6.1 by axis.", "Each charge's spin was chosen at a k-point that splits degenerate levels, and in PBEsol unless another came close there, so a higher one may be the true one. Only the nearest neighbours are listed, so longer bonds may be left out. HSE06 often makes so wide a gap too narrow, by a few tenths of an eV or, in the widest, by over 2 eV, so levels may lie further from one edge or both than is given, and one just inside the true gap may be missed. The edges' error also passes into the formation energies of charged states, and of those with a shallow or localised carrier.", "The remaining notes are on the crystal's structure and ground state.", "A real form can lie above another if it is made at high pressure or temperature. DFT can also misrank two forms, as r²SCAN puts rutile above anatase, and hcp Co above bcc.", "The gap in r²SCAN is typically 20 to 30% too narrow, by our tests."], "caution": "Some of these results are doubtful; see the notes after them.", "structure": {"cell": {"a": 4.718, "c": 12.032}, "sites": [["Si", "2b", 0, 0, 0], ["P", "4f", "1/3", "2/3", 0.12], ["O", "2c", "1/3", "2/3", 0.25], ["O", "12i", 0.0637, 0.3298, 0.086]], "relaxed_in": "r²SCAN", "starting_structure": "a measured one from the Crystallography Open Database"}, "values": {"host_band_gap_eV": 8.19, "stable_charges": [0, -1], "further_charges_may_be_stable": true, "transition_levels": [{"charges": "0/-1", "above_valence_band_eV": 2.32, "below_conduction_band_eV": 5.87}], "formation_energy_with_fermi_level_at_valence_band_top_eV": {"0": 4.36, "-1": 6.68}, "formation_energy_with_fermi_level_in_mid_gap_eV": 2.59, "growth_for_these_energies": {"favours_the_defect": "most", "chemical_potentials_from_elements_at_0_K_eV": {"B": -5.82, "Si": -7.99}, "in_equilibrium_with": ["O₂ gas at 1000 K and 1 bar", "solid P₂O₅ from the Materials Project", "solid BPO₄ from the Materials Project"]}, "unpaired_electrons": {"0": 1, "-1": 0}, "capture_of_a_carrier": {"charge_before": 0, "captures": "electron", "zero_phonon_line_eV": 5.87, "relaxation_energy_eV": 1.15, "mean_phonon_energy_meV": 107, "huang_rhys_factor": null, "classical_barrier_to_nonradiative_capture_eV": 4.82, "emission_peak_if_radiative_eV": 4.71, "emission_width_at_300_K_eV": 0.84}}, "ground_state": {"method": "r²SCAN", "program": "our DFT code", "energy_above_hull_meV_per_atom": 6, "magnetic_order": "none"}, "notes_on_the_results": {"notes": ["Aligned by the mean electrostatic potential, HSE06's valence-band top lies 0.90 eV below r²SCAN's, and its conduction-band bottom 0.32 eV above r²SCAN's, whose gap is 6.96 eV with the supercell's settings. Unless it is said below, a deep level stays put while those edges move, so its depth changes by that edge's shift.", "At a charge of −1, it has 3 O at 1.39 Å, where Si had 6 O at 1.77 Å (of which 3 O are now 2.47 to 2.62 Å away), and lies 0.9 Å off the site. At a charge of 0, with one unpaired electron and 62% of the atoms' spin on two O, it has 3 O at 1.38 Å, where Si had 6 O at 1.77 Å (of which 3 O are now 2.63 to 2.82 Å away), and lies 1.3 Å off the site. At a charge of +1, with two unpaired electrons and 77% of the atoms' spin on three O, it has 3 O at 1.38 Å, where Si had 6 O at 1.77 Å (of which 3 O are now 2.68 to 2.86 Å away), and lies 1.3 Å off the site.", "At a charge of 0 the defect can capture an electron from the conduction-band bottom, which frees 5.87 eV. The atoms then move, by 10.4 amu^½ Å in mass-weighted distance, and give 1.15 eV to phonons, so the emission peaks at 4.71 eV. Of that relaxation, 0.44 eV is the correction for the cell's size, mostly for the ions' polarisation beyond it. The motion and its forces are only those within the cell. By the forces that set off that motion, the phonons' mean energy is 107 meV, and so the Huang–Rhys factor is 11. That makes the band 0.83 eV wide at half its height in the cold, and 0.84 eV at 300 K. The two states' parabolas cross 4.8 eV up, which is the classical barrier to capture without light. Any error in HSE06's gap passes into these energies. Stiff modes rule the phonons' mean energy, and far softer ones the atoms' motion, so that Huang–Rhys factor can't be trusted. The electron is taken from its band's edge, though by this method it first traps itself in this crystal, by 1.65 eV, which would lower the zero-phonon line by as much. In our tests in GaN, this method's emission peaks were 0.15 to 0.9 eV too low.", "At a charge of +1, but for the move of the valence-band top to HSE06's, holes are bound hardly more deeply than in the perfect crystal, if at all, and may lie on the host. So that charge isn't counted. Whether a charge more positive than 0 is stable isn't known, since that turns on an energy that this method can't give.", "These numbers aren't settled, and are only for information. With the Fermi level at the valence-band top, the formation energy came out at 2.93 eV at a charge of +1. Counted from the valence-band top, the runs put the level (+1/0) at 1.43 eV.", "O₂ is taken as no richer than at 1000 K and 1 bar, and all else is at 0 K. With the Fermi level less than 1.51 eV below the conduction-band bottom its energy is below zero, so it would form until it had pushed the Fermi level back.", "The remaining notes are on the crystal's structure and ground state.", "The crystal's relaxation began in space group P6_3 with 20 atoms in the primitive cell, and ended within 0.03 Å of the higher symmetry of space group P6_3/m.", "The crystal lies 6 meV per atom above another structure of this formula, a measured one (COD 8103663) in space group P2_1/c."]}, "run_times": {"this_property": ["Our DFT code, r²SCAN single point (20 atoms, 50 k-points): 8 s on 4 vCPUs (AMD EPYC).", "Our DFT code, HSE06 single point with band energies (20 atoms, 32 k-points, bands at 1 k-point): 27 s on 16 vCPUs (AMD EPYC).", "Our DFT code, r²SCAN single point with band energies (20 atoms, 108 k-points, bands at 4 k-points): 10 s on 4 vCPUs (AMD EPYC).", "Our DFT code, r²SCAN DFPT Γ-point phonons, permittivity and Born charges with their ground state (20 atoms, 50 k-points, further k-points of its own for the field's response): 24 s on 16 vCPUs (AMD EPYC).", "pydefect, finite-size charge corrections, 12 runs: 2 to 3 s each on 4 vCPUs (AMD EPYC), summing to 26 s.", "Its runs, timed or not, include those on the perfect crystal, and any on an element, but not those behind its hull of competing phases."]}}